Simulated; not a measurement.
{"formula": "TiVTc2", "space_group": "Fm-3m", "property": "optical response and colour of a metal", "method": {"name": "r²SCAN", "program": "dft", "known_error": "In our tests on 21 metals, its reflectance near 633 nm missed the measured one by 4 percentage points in the median, but by 19 to 28 in copper, TiN and AuAl₂, and in an earlier test by 38 in VN."}, "notes": ["The spectrum is that of independent particles, without local fields or spin–orbit coupling. The free electrons' damping isn't calculated, but taken as 0.1 eV. The transitions between bands are smeared by 0.1 eV, and their lifetimes, which would smooth peaks and dips, are left out.", "A reflectance is a flat surface's at normal incidence, and the colour is that of its mirror reflection in daylight. They and ε are means over polarisations. The film is free-standing and has that mean ε, and the sunlight is AM1.5G. The sphere is far smaller than the wavelength, and a value for a range is a mean over photon energy. The dip is the lowest clear local minimum from 390 to 750 nm, and its place is only rough.", "The lowest plasmon is taken as the first energy at which ε₁ rises through zero with an ε₂ under 2, or under 5 if that zero is sharp. The strongest peak of energy loss can lie far higher. Over 8 eV ε₁ often grazes zero, so the plasmon can be many eV wide, and another zero could have counted. Its energy hasn't been tested against measurement."], "values": {"unscreened_plasma_energy_of_free_electrons_eV": 6.76, "lowest_plasmon_eV": 11.07, "interband_onset_eV": null, "reflectance_percent": {"450 nm": 58, "550 nm": 55, "633 nm": 59, "650 nm": 59}, "permittivity_at_633_nm": {"ε1": 1.5, "ε2": 29}, "dip_in_reflectance": {"wavelength_nm": 530, "reflectance_percent": 55}, "interband_ε2": {"0.5 eV": 26, "0.75 eV": 21, "1 eV": 29, "1.25 eV": 44, "1.5 eV": 36, "2 eV": 28, "3 eV": 31, "5 eV": 17}, "colour_CIELAB": {"L*": 80, "a*": 3, "b*": -2, "C*": 3}, "sunlight_absorbed_by_an_opaque_piece_percent": 37, "daylight_through_a_10_nm_film_percent": 16, "absorption_of_a_small_sphere_in_water_um2_per_um3": {"400 to 700 nm": 8.4, "700 to 1350 nm": 3.8}, "mean_interband_ε2_from_800_to_2500_nm": 31}, "structure": {"cell": {"a": 6.092}, "sites": [["Ti", "4a", 0, 0, 0], ["V", "4b", 0.5, 0.5, 0.5], ["Tc", "8c", 0.25, 0.25, 0.25]], "relaxed_in": "r²SCAN", "starting_structure": "a calculated one from the Materials Project"}, "ground_state": {"method": "r²SCAN", "program": "dft", "energy_above_hull_meV_per_atom": 6, "magnetic_order": "none"}, "notes_on_the_results": {"notes": ["The mean ε₁ first rises through zero at 0.99 eV, but with an ε₂ of 33 that is too damped to count as a plasmon. The lowest zero that is sharp, or has little loss, is the plasmon at 11.07 eV.", "Up to 8 eV, the mean ε₂ of the transitions between bands has local peaks of 43 at 1.3 eV and 32 at 3.2 eV. It is already over 1 at 0.3 eV, the lowest energy that is looked at, so no onset is given. A clear window, in which it stays under 1 just above the plasmon, is looked for only where the plasmon lies under 5 eV.", "The absorption of a small sphere of it in water has no strong, clear peak between 0.5 and 5 eV, but rises to 24 μm² per μm³ by 5 eV. The sphere's plasmon needs ε₁ near −3.5 and a small ε₂.", "The remaining notes are on the crystal's structure and ground state.", "The crystal lies 6 meV per atom above another structure of this formula, one from OQMD in space group P4/mmm."]}, "run_times": {"this_property": ["r²SCAN single point with independent-particle optics (4 atoms, 1,024 k-points, 67 bands, k·p interpolation between the k-points): 13 s on 4 vCPUs (AMD EPYC)."]}}